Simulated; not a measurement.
{"formula": "FeCoB", "space_group": "Pmma", "property": "band gap", "method": {"name": "HSE06, without phonons or spin–orbit coupling", "program": "dft", "known_error": "In our tests HSE06 closed several narrow gaps, of up to 0.3 eV, and an optical one of 0.75 eV. A zero can also be false where the real crystal has a lower symmetry."}, "notes": ["The remaining notes are on the crystal's structure and ground state.", "r²SCAN puts the magnetic metals Cr, Fe and Co too low in energy beside many of their compounds, so one that has been made can seem unstable, most of all where that element is among its competing phases.", "r²SCAN can give a metal moments that are too large, or that the real one lacks, and can choose the wrong order."], "structure": {"cell": {"a": 9.835, "b": 2.883, "c": 5.747}, "sites": [["Fe", "2e", 0.25, 0, 0.1551], ["Fe", "4i", 0.046, 0, 0.7791], ["Co", "2f", 0.25, 0.5, 0.8111], ["Co", "4j", 0.1206, 0.5, 0.4306], ["B", "2e", 0.25, 0, 0.5574], ["B", "4j", 0.0871, 0.5, 0.0581]], "relaxed_in": "r²SCAN", "starting_structure": "a calculated one from the Alexandria database"}, "values": {"band_gap_eV": 0.0}, "ground_state": {"method": "r²SCAN", "program": "dft", "energy_above_hull_meV_per_atom": 18, "band_gap_eV": 0.0, "magnetic_order": "ferromagnetic"}, "notes_on_the_results": {"notes": ["Neither spin has a gap at the Fermi level in HSE06."]}, "run_times": {"this_property": ["HSE06 single point with band energies (18 atoms, 120 k-points, bands at 11 k-points, spin-polarised): 1.9 min on 16 vCPUs (AMD EPYC).", "HSE06 single point (18 atoms, 120 k-points, spin-polarised): 83 s on 16 vCPUs (AMD EPYC).", "Together these used 52 vCPU-minutes."]}}